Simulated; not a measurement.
{"formula": "Na3Mg2RhO6", "space_group": "C2/m", "property": "band gap", "method": {"name": "HSE06, without phonons or spin–orbit coupling", "program": "dft", "known_error": "In our one test on a magnet of a 4d or 5d metal HSE06's gap was about 2 eV wider than the measured one, and in 44 magnetic insulators of 3d metals it missed by 0.7 eV on average."}, "notes": ["Whether the gap is direct is judged in the zone of the magnetic cell, which is twice as large as the crystal's primitive cell and folds its bands.", "The remaining notes are on the crystal's structure and ground state.", "r²SCAN can choose the wrong magnetic order, or give one to a crystal that really has none."], "caution": "Some of these results are doubtful; see the notes after them.", "structure": {"cell": {"a": 5.24, "b": 9.146, "c": 5.587, "beta": 108.26}, "sites": [["Na", "2a", 0, 0, 0], ["Na", "4g", 0, 0.3303, 0], ["Mg", "4h", 0, 0.1686, 0.5], ["Rh", "2d", 0, 0.5, 0.5], ["O", "4i", 0.254, 0, 0.7], ["O", "8j", 0.2276, 0.3401, 0.7051]], "relaxed_in": "r²SCAN", "starting_structure": "a calculated one from the Alexandria database"}, "values": {"band_gap_eV": 1.47, "gap_type": "indirect", "least_direct_gap_eV": 1.54}, "ground_state": {"method": "r²SCAN", "program": "dft", "energy_above_hull_meV_per_atom": 0, "band_gap_eV": 0.08, "magnetic_order": "antiferromagnetic", "kind_of_order_is_decided_in_this_method": false}, "notes_on_the_results": {"notes": ["HSE06 can hold up moments and open a false gap in a compound of a 4d or 5d metal that is really a metal, as many ruthenates and molybdates are.", "The remaining notes are on the crystal's structure and ground state.", "The magnetic order is undecided, since the lowest states are too close to rank with confidence.", "The ground state leaves out spin–orbit coupling, which is strong on Rh, and can change or remove the moments, and with them the order and any gap."]}, "run_times": {"this_property": ["HSE06 single point with band energies (24 atoms, 30 k-points, bands at 14 k-points, spin-polarised): 45 s on 16 vCPUs (AMD EPYC)."]}}